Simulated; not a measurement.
{"material": "amorphous Be₀.₆Zr₀.₄O₁.₄ on InP", "family": "amorphous insulators on silicon, germanium and other cubic channels", "design": {"channel": "InP", "host": "Be", "guest": "Zr", "share": 0.4, "nitrogen": 0}, "what": "one periodic stack of amorphous Be₀.₆Zr₀.₄O₁.₄ and InP(001), with two interfaces", "formula": "Be42In48Zr28O110P40", "method": "A stack is periodic, with two abrupt interfaces on InP(001), and has no native oxide, interlayer, hydrogen or fixed charge. Both of the channel's faces end in In. The insulator has just enough extra anions to take the electrons of the faces' cut bonds. The insulator was melted and quenched between the faces by the learned potential PET-MAD, with every mass set to 25 u, under restraints that keep the channel whole, its back bonds free of anions, the anions apart and the film unpolarised. Then r²SCAN relaxed it for up to about eight steps at one k-point, with the channel's inner planes held, and lined up the two sides by the potentials at their atoms. The insulator's edges are medians over 6 cells of the glass alone, which PET-MAD quenched and r²SCAN relaxed. They are from PBE0 with 1/ε∞ of exact exchange, in one snapshot of PET-MAD's zero-point and 300 K vibrations. The channel's edges are HSE06's at r²SCAN's lattice, with the valence edge raised as spin–orbit coupling raises r²SCAN's. The code is our DFT code, but for the channel's lattice and spin–orbit shift and the glass's ε∞, which are VASP's.", "check_against_measurements": {"summary": "This method failed its check, against internal photoemission from one group on 12 channels and photoemission from seven groups on silicon. Between channels, a change in the insulator's conduction edge over the channel's valence edge was 0.68 eV off (root mean square), where 0.5 was allowed and predicting no change gives 0.70. A change of insulator was 0.69 eV off for electrons, against 0.64, and 0.87 for holes, against 0.92. Without silica, both were about twice as far off as predicting no change. Against internal photoemission, the conduction edges of insulators other than silica lay 0.5 eV too low on silicon, on average, and 0.5 eV too high on germanium. Barriers for holes were 0.7 eV too high on average, and Al₂O₃'s and HfO₂'s on silicon 0.9 to 2.3 eV too high. Nine of the alloy channels weren't compared, SiGe among them. The channel's gap, which the barrier for electrons subtracts, is unchecked, as are the density, the permittivity and the bonds.", "properties": {}}, "caveats": ["The potential feels no long-range field, and it sets where the ions near the interface end up, and so the interface's dipole. Melting eight pairs again in r²SCAN moved their mean barriers by up to 0.7 eV, and the standard errors leave that out.", "A stack has a gap if r²SCAN gives it over 0.3 eV at its one k-point. The others are averaged in, and the mean is unsound if they are the majority.", "By our own rule, a cell is partly crystallised if its cations' strongest Bragg peak is over half a perfect crystal's. Glassy ones have 0.15 to 0.4 of it, and some lie between.", "The hybrid's gaps of these glasses can miss those of real films by about 2 eV either way. Silica's is 9.9 eV against a measured 8.9 (Afanas'ev and Stesmans, 2000)."], "this_stack": {"electron_barrier_ev": 2.998, "hole_barrier_ev": 2.118, "r2scan_gap_at_one_k_point_ev": 1.865}, "mean_of_all_stacks": {"electron_barrier_ev": 2.793, "hole_barrier_ev": 2.324, "percent_with_a_gap": 100.0}, "partly_crystallised": false, "strongest_bragg_peak_of_the_cations": 0.147, "mean_atom_of_the_channel_faces": {"bonds_to_insulator_anions": 2.125, "bonds_to_insulator_cations": 0.125, "bonds_along_the_face": 0.0, "share_with_under_four_bonds": 0.0}, "largest_force_left_ev_angstrom": 0.121, "quench_ps": 15.0, "structure_from_learned_potential": {"lattice_angstrom": [[11.81, 0.0, 0.0], [0.0, 11.81, 0.0], [0.0, 0.0, 31.17]], "sites_fractional": [["In", 0.0337, 0.0324, 0.4739], ["In", 0.2654, 0.2515, 0.4693], ["In", 0.0182, 0.5328, 0.4686], ["In", 0.2531, 0.7376, 0.4804], ["In", 0.5312, 0.0236, 0.471], ["In", 0.7416, 0.2665, 0.4625], ["In", 0.4911, 0.4733, 0.4896], ["In", 0.7147, 0.7205, 0.4768], ["P", 0.1306, 0.3825, 0.4283], ["P", 0.3881, 0.1263, 0.4223], ["P", 0.1324, 0.8764, 0.4314], ["P", 0.3794, 0.6168, 0.4311], ["P", 0.6139, 0.395, 0.4241], ["P", 0.8828, 0.1317, 0.426], ["P", 0.6283, 0.8714, 0.4288], ["P", 0.8679, 0.632, 0.4251], ["In", 0.0062, 0.257, 0.3787], ["In", 0.2526, 0.9999, 0.3799], ["In", 0.0028, 0.7572, 0.3806], ["In", 0.2559, 0.5065, 0.3794], ["In", 0.5045, 0.2559, 0.3767], ["In", 0.7552, 0.0015, 0.3799], ["In", 0.4951, 0.7467, 0.3811], ["In", 0.7528, 0.5043, 0.3771], ["P", 0.125, 0.125, 0.3315], ["P", 0.375, 0.375, 0.3315], ["P", 0.125, 0.625, 0.3315], ["P", 0.375, 0.875, 0.3315], ["P", 0.625, 0.125, 0.3315], ["P", 0.875, 0.375, 0.3315], ["P", 0.625, 0.625, 0.3315], ["P", 0.875, 0.875, 0.3315], ["In", 0.0, 0.0, 0.2842], ["In", 0.25, 0.25, 0.2842], ["In", 0.0, 0.5, 0.2842], ["In", 0.25, 0.75, 0.2842], ["In", 0.5, 0.0, 0.2842], ["In", 0.75, 0.25, 0.2842], ["In", 0.5, 0.5, 0.2842], ["In", 0.75, 0.75, 0.2842], ["P", 0.125, 0.375, 0.2368], ["P", 0.375, 0.125, 0.2368], ["P", 0.125, 0.875, 0.2368], ["P", 0.375, 0.625, 0.2368], ["P", 0.625, 0.375, 0.2368], ["P", 0.875, 0.125, 0.2368], ["P", 0.625, 0.875, 0.2368], ["P", 0.875, 0.625, 0.2368], ["In", 0.0, 0.25, 0.1894], ["In", 0.25, 0.0, 0.1894], ["In", 0.0, 0.75, 0.1894], ["In", 0.25, 0.5, 0.1894], ["In", 0.5, 0.25, 0.1894], ["In", 0.75, 0.0, 0.1894], ["In", 0.5, 0.75, 0.1894], ["In", 0.75, 0.5, 0.1894], ["P", 0.125, 0.125, 0.1421], ["P", 0.375, 0.375, 0.1421], ["P", 0.125, 0.625, 0.1421], ["P", 0.375, 0.875, 0.1421], ["P", 0.625, 0.125, 0.1421], ["P", 0.875, 0.375, 0.1421], ["P", 0.625, 0.625, 0.1421], ["P", 0.875, 0.875, 0.1421], ["In", 0.0029, 0.9984, 0.0945], ["In", 0.2542, 0.2482, 0.0929], ["In", 0.0107, 0.4932, 0.0922], ["In", 0.2593, 0.7404, 0.0932], ["In", 0.5017, 0.9957, 0.0937], ["In", 0.7553, 0.2484, 0.0948], ["In", 0.5063, 0.4947, 0.0953], ["In", 0.7527, 0.7487, 0.0929], ["P", 0.1462, 0.3742, 0.0387], ["P", 0.3865, 0.127, 0.0444], ["P", 0.1375, 0.8757, 0.0491], ["P", 0.3926, 0.6164, 0.0438], ["P", 0.6355, 0.3759, 0.0473], ["P", 0.8866, 0.1323, 0.0467], ["P", 0.6195, 0.8684, 0.0447], ["P", 0.8935, 0.6291, 0.0469], ["In", 0.0253, 0.2371, 0.9943], ["In", 0.2452, 0.0146, 0.0016], ["In", 0.0071, 0.7727, 0.9995], ["In", 0.316, 0.4636, 0.9926], ["In", 0.5355, 0.2317, 0.9979], ["In", 0.7575, 0.9998, 0.0062], ["In", 0.5166, 0.7296, 0.9902], ["In", 0.7484, 0.5227, 0.004], ["O", 0.8994, 0.0587, 0.7584], ["O", 0.2705, 0.4877, 0.7155], ["O", 0.974, 0.6849, 0.7821], ["O", 0.3131, 0.1209, 0.5884], ["O", 0.9379, 0.899, 0.8094], ["Zr", 0.4777, 0.6901, 0.5579], ["O", 0.7096, 0.8364, 0.7223], ["O", 0.7386, 0.045, 0.8305], ["Be", 0.3374, 0.384, 0.8537], ["O", 0.1515, 0.8375, 0.7884], ["O", 0.9691, 0.3537, 0.5885], ["O", 0.5786, 0.636, 0.5083], ["O", 0.6496, 0.1575, 0.5802], ["O", 0.994, 0.8222, 0.5715], ["O", 0.2858, 0.6611, 0.6687], ["O", 0.9737, 0.2828, 0.9337], ["Be", 0.0465, 0.8272, 0.8983], ["O", 0.94, 0.502, 0.5264], ["Zr", 0.6002, 0.7217, 0.7583], ["O", 0.2953, 0.4159, 0.6393], ["O", 0.8569, 0.86, 0.9827], ["Zr", 0.7854, 0.7784, 0.9296], ["Be", 0.226, 0.7614, 0.7518], ["O", 0.88, 0.3569, 0.6856], ["Be", 0.6118, 0.7713, 0.8506], ["Zr", 0.2989, 0.5042, 0.7783], ["O", 0.6037, 0.3141, 0.8187], ["O", 0.8248, 0.3618, 0.8795], ["O", 0.3237, 0.8614, 0.6339], ["Be", 0.1273, 0.0437, 0.6609], ["O", 0.6885, 0.4138, 0.7475], ["O", 0.4504, 0.0511, 0.5281], ["Zr", 0.3622, 0.9457, 0.5757], ["Be", 0.4956, 0.3927, 0.9181], ["O", 0.8738, 0.8342, 0.6484], ["Zr", 0.5362, 0.4948, 0.8372], ["O", 0.346, 0.5205, 0.8512], ["Be", 0.3776, 0.9273, 0.7465], ["O", 0.0886, 0.5509, 0.8886], ["Be", 0.9168, 0.3796, 0.8412], ["O", 0.4496, 0.8564, 0.7803], ["Be", 0.1061, 0.8674, 0.5974], ["O", 0.5261, 0.6775, 0.82], ["Be", 0.0307, 0.7765, 0.8139], ["O", 0.9107, 0.817, 0.8898], ["Be", 0.1891, 0.6012, 0.6942], ["O", 0.5326, 0.2463, 0.7404], ["O", 0.1512, 0.5023, 0.5751], ["Zr", 0.0593, 0.9709, 0.7623], ["O", 0.6615, 0.1322, 0.4943], ["Be", 0.1311, 0.0517, 0.9265], ["Be", 0.5634, 0.935, 0.6142], ["O", 0.4385, 0.3161, 0.5965], ["O", 0.5059, 0.4019, 0.6755], ["O", 0.1308, 0.6711, 0.7321], ["Zr", 0.6073, 0.0555, 0.9075], ["O", 0.1397, 0.1534, 0.889], ["O", 0.4002, 0.2121, 0.672], ["Be", 0.9943, 0.5494, 0.6942], ["O", 0.8062, 0.3079, 0.5258], ["O", 0.544, 0.8919, 0.8689], ["Zr", 0.3701, 0.9062, 0.9038], ["O", 0.089, 0.9186, 0.6463], ["O", 0.3536, 0.7936, 0.5314], ["Be", 0.7691, 0.5752, 0.6104], ["O", 0.5858, 0.4812, 0.9021], ["Be", 0.2626, 0.7473, 0.6341], ["O", 0.6886, 0.7046, 0.883], ["O", 0.3229, 0.675, 0.7752], ["O", 0.1052, 0.095, 0.9742], ["O", 0.085, 0.1352, 0.624], ["Zr", 0.7732, 0.714, 0.6784], ["O", 0.9255, 0.6588, 0.6962], ["O", 0.5186, 0.846, 0.581], ["O", 0.503, 0.112, 0.8454], ["O", 0.2687, 0.0522, 0.6721], ["O", 0.879, 0.6233, 0.9247], ["Zr", 0.1501, 0.121, 0.5634], ["O", 0.7437, 0.5371, 0.6584], ["O", 0.2561, 0.9594, 0.8551], ["Be", 0.2135, 0.8403, 0.8376], ["O", 0.7145, 0.7037, 0.615], ["O", 0.3762, 0.5465, 0.5348], ["O", 0.7379, 0.6329, 0.7481], ["O", 0.6854, 0.949, 0.6294], ["O", 0.2342, 0.2037, 0.7422], ["Be", 0.0256, 0.2278, 0.8882], ["O", 0.1774, 0.301, 0.5582], ["Be", 0.1543, 0.0457, 0.8587], ["Be", 0.514, 0.2681, 0.6917], ["O", 0.5308, 0.663, 0.7049], ["Zr", 0.7234, 0.1079, 0.6406], ["Zr", 0.7617, 0.2263, 0.8397], ["O", 0.4143, 0.7767, 0.9408], ["O", 0.2377, 0.961, 0.9393], ["O", 0.1765, 0.1209, 0.4963], ["O", 0.2895, 0.5538, 0.9384], ["Be", 0.5729, 0.3466, 0.7695], ["Zr", 0.7078, 0.3919, 0.6868], ["Zr", 0.5461, 0.979, 0.8118], ["Zr", 0.8263, 0.8161, 0.5839], ["O", 0.0202, 0.2562, 0.75], ["O", 0.0725, 0.733, 0.9384], ["O", 0.4459, 0.3391, 0.8747], ["O", 0.8436, 0.3354, 0.8003], ["Be", 0.3247, 0.1371, 0.7123], ["O", 0.4731, 0.0286, 0.6221], ["O", 0.448, 0.3603, 0.963], ["Zr", 0.7542, 0.5297, 0.8944], ["O", 0.278, 0.8703, 0.7228], ["Be", 0.8443, 0.5813, 0.5484], ["Zr", 0.1395, 0.2451, 0.7997], ["O", 0.6428, 0.2163, 0.889], ["O", 0.0434, 0.3355, 0.847], ["Be", 0.941, 0.1328, 0.7212], ["O", 0.8506, 0.1579, 0.6011], ["Be", 0.8857, 0.3977, 0.5524], ["O", 0.1147, 0.0798, 0.8101], ["Be", 0.0629, 0.5877, 0.7692], ["Be", 0.0883, 0.3886, 0.573], ["Be", 0.2826, 0.9197, 0.6758], ["O", 0.3785, 0.3223, 0.5125], ["Zr", 0.2411, 0.6298, 0.8878], ["O", 0.5882, 0.3553, 0.5286], ["O", 0.6342, 0.0406, 0.7577], ["Be", 0.5309, 0.1186, 0.7433], ["O", 0.982, 0.4866, 0.7407], ["O", 0.6507, 0.1134, 0.9706], ["Zr", 0.8268, 0.5092, 0.7812], ["O", 0.6731, 0.8381, 0.8065], ["O", 0.1092, 0.7678, 0.8585], ["Zr", 0.7785, 0.9426, 0.7683], ["O", 0.9096, 0.1535, 0.8677], ["Zr", 0.5033, 0.2089, 0.5539], ["O", 0.9234, 0.5134, 0.8359], ["O", 0.1002, 0.5279, 0.668], ["O", 0.8087, 0.7014, 0.5304], ["O", 0.7776, 0.9461, 0.5448], ["Be", 0.9892, 0.3615, 0.7197], ["Be", 0.5336, 0.2433, 0.8551], ["Be", 0.185, 0.4235, 0.6718], ["O", 0.2745, 0.3408, 0.8147], ["Be", 0.0092, 0.6297, 0.9158], ["O", 0.1684, 0.7391, 0.6011], ["O", 0.1849, 0.9517, 0.5668], ["Be", 0.0581, 0.4917, 0.8444], ["O", 0.9016, 0.621, 0.5947], ["Zr", 0.9637, 0.2474, 0.6404], ["Zr", 0.3087, 0.4182, 0.5707], ["O", 0.3268, 0.7635, 0.8531], ["O", 0.7497, 0.952, 0.9124], ["O", 0.9731, 0.0924, 0.5323], ["O", 0.0687, 0.0847, 0.7073], ["O", 0.9846, 0.8584, 0.721], ["O", 0.6403, 0.2365, 0.6685], ["O", 0.4721, 0.4557, 0.7787], ["Be", 0.8633, 0.345, 0.927], ["Be", 0.3991, 0.7401, 0.81], ["O", 0.7872, 0.4279, 0.9511], ["O", 0.0509, 0.9681, 0.8945], ["O", 0.459, 0.6004, 0.6118], ["O", 0.7609, 0.482, 0.5696], ["O", 0.6745, 0.66, 0.9694], ["Be", 0.7043, 0.3836, 0.5449], ["Be", 0.3682, 0.1076, 0.6389], ["Zr", 0.8874, 0.9802, 0.8678], ["Be", 0.4003, 0.3307, 0.6455], ["Zr", 0.7981, 0.1087, 0.5415], ["Be", 0.997, 0.7273, 0.7326], ["O", 0.1371, 0.5245, 0.8036], ["O", 0.1087, 0.6563, 0.504], ["O", 0.8637, 0.1376, 0.6803], ["O", 0.4593, 0.0311, 0.9319], ["Be", 0.124, 0.2144, 0.7158], ["O", 0.417, 0.0527, 0.74], ["Zr", 0.0577, 0.6492, 0.569], ["O", 0.0988, 0.3149, 0.6814], ["Be", 0.9853, 0.8715, 0.6701], ["Zr", 0.4241, 0.5605, 0.6716], ["O", 0.7023, 0.526, 0.8293]]}, "structure_after_r2scan": {"lattice_angstrom": [[11.81, 0.0, 0.0], [0.0, 11.81, 0.0], [0.0, 0.0, 31.17]], "sites_fractional": [["In", 0.0223, 0.0289, 0.4752], ["In", 0.2533, 0.247, 0.4702], ["In", 0.0044, 0.5281, 0.4697], ["In", 0.2418, 0.7305, 0.4817], ["In", 0.5218, 0.0193, 0.4733], ["In", 0.7378, 0.2601, 0.4616], ["In", 0.4783, 0.4689, 0.4909], ["In", 0.6998, 0.712, 0.4782], ["P", 0.1227, 0.3811, 0.429], ["P", 0.3822, 0.1257, 0.4238], ["P", 0.1269, 0.874, 0.4327], ["P", 0.373, 0.6131, 0.4324], ["P", 0.6093, 0.3931, 0.4256], ["P", 0.8802, 0.1294, 0.4247], ["P", 0.6195, 0.8671, 0.43], ["P", 0.859, 0.6323, 0.4258], ["In", 0.0038, 0.2544, 0.3782], ["In", 0.2492, 0.9969, 0.3806], ["In", 0.9995, 0.7541, 0.3811], ["In", 0.2518, 0.5027, 0.38], ["In", 0.5018, 0.2534, 0.3775], ["In", 0.7498, 0.9964, 0.3807], ["In", 0.4904, 0.7418, 0.3814], ["In", 0.7493, 0.5006, 0.3775], ["P", 0.125, 0.125, 0.3315], ["P", 0.375, 0.375, 0.3315], ["P", 0.125, 0.625, 0.3315], ["P", 0.375, 0.875, 0.3315], ["P", 0.625, 0.125, 0.3315], ["P", 0.875, 0.375, 0.3315], ["P", 0.625, 0.625, 0.3315], ["P", 0.875, 0.875, 0.3315], ["In", 0.0, 0.0, 0.2842], ["In", 0.25, 0.25, 0.2842], ["In", 0.0, 0.5, 0.2842], ["In", 0.25, 0.75, 0.2842], ["In", 0.5, 0.0, 0.2842], ["In", 0.75, 0.25, 0.2842], ["In", 0.5, 0.5, 0.2842], ["In", 0.75, 0.75, 0.2842], ["P", 0.125, 0.375, 0.2368], ["P", 0.375, 0.125, 0.2368], ["P", 0.125, 0.875, 0.2368], ["P", 0.375, 0.625, 0.2368], ["P", 0.625, 0.375, 0.2368], ["P", 0.875, 0.125, 0.2368], ["P", 0.625, 0.875, 0.2368], ["P", 0.875, 0.625, 0.2368], ["In", 0.0, 0.25, 0.1894], ["In", 0.25, 0.0, 0.1894], ["In", 0.0, 0.75, 0.1894], ["In", 0.25, 0.5, 0.1894], ["In", 0.5, 0.25, 0.1894], ["In", 0.75, 0.0, 0.1894], ["In", 0.5, 0.75, 0.1894], ["In", 0.75, 0.5, 0.1894], ["P", 0.125, 0.125, 0.1421], ["P", 0.375, 0.375, 0.1421], ["P", 0.125, 0.625, 0.1421], ["P", 0.375, 0.875, 0.1421], ["P", 0.625, 0.125, 0.1421], ["P", 0.875, 0.375, 0.1421], ["P", 0.625, 0.625, 0.1421], ["P", 0.875, 0.875, 0.1421], ["In", 0.9989, 0.0006, 0.0943], ["In", 0.2505, 0.2503, 0.093], ["In", 0.0081, 0.4947, 0.0926], ["In", 0.2556, 0.7422, 0.094], ["In", 0.4993, 0.9985, 0.0941], ["In", 0.7519, 0.2497, 0.0949], ["In", 0.5036, 0.4958, 0.0956], ["In", 0.7504, 0.7502, 0.0928], ["P", 0.1371, 0.3743, 0.0392], ["P", 0.3782, 0.1259, 0.0452], ["P", 0.1299, 0.8728, 0.0498], ["P", 0.3818, 0.6138, 0.0458], ["P", 0.6289, 0.3747, 0.0477], ["P", 0.8758, 0.1288, 0.0463], ["P", 0.6155, 0.8708, 0.0459], ["P", 0.887, 0.6267, 0.0473], ["In", 0.012, 0.2375, 0.9961], ["In", 0.2352, 0.0135, 0.0029], ["In", 0.996, 0.7721, 0.0003], ["In", 0.3024, 0.4662, 0.9935], ["In", 0.5232, 0.2338, 0.9993], ["In", 0.748, 0.999, 0.0026], ["In", 0.5025, 0.7336, 0.9956], ["In", 0.7399, 0.5222, 0.0043], ["O", 0.8678, 0.0461, 0.7557], ["O", 0.2467, 0.481, 0.719], ["O", 0.9475, 0.6776, 0.785], ["O", 0.2992, 0.1168, 0.5895], ["O", 0.9101, 0.8938, 0.811], ["Zr", 0.4578, 0.6807, 0.5605], ["O", 0.6864, 0.8242, 0.7257], ["O", 0.7141, 0.0346, 0.8343], ["Be", 0.3145, 0.3762, 0.8562], ["O", 0.1243, 0.8309, 0.7909], ["O", 0.9516, 0.3482, 0.5905], ["O", 0.5636, 0.6313, 0.5118], ["O", 0.6214, 0.1485, 0.5772], ["O", 0.9758, 0.8171, 0.5725], ["O", 0.2575, 0.6548, 0.6721], ["O", 0.9492, 0.2746, 0.9363], ["Be", 0.0197, 0.8189, 0.8997], ["O", 0.9248, 0.4963, 0.5276], ["Zr", 0.5756, 0.7092, 0.7604], ["O", 0.268, 0.4077, 0.6432], ["O", 0.8453, 0.8543, 0.9836], ["Zr", 0.7608, 0.7699, 0.9329], ["Be", 0.1982, 0.7534, 0.7545], ["O", 0.8527, 0.3363, 0.6903], ["Be", 0.5866, 0.7636, 0.8529], ["Zr", 0.2718, 0.4965, 0.7816], ["O", 0.5794, 0.3052, 0.8208], ["O", 0.798, 0.3479, 0.8814], ["O", 0.3018, 0.8537, 0.6365], ["Be", 0.1033, 0.039, 0.6616], ["O", 0.6626, 0.4032, 0.7495], ["O", 0.4342, 0.0438, 0.5297], ["Zr", 0.344, 0.9381, 0.5779], ["Be", 0.4776, 0.3861, 0.9193], ["O", 0.8542, 0.8238, 0.6504], ["Zr", 0.5099, 0.4889, 0.8394], ["O", 0.3213, 0.512, 0.8538], ["Be", 0.3486, 0.9178, 0.7487], ["O", 0.06, 0.5387, 0.8923], ["Be", 0.89, 0.3668, 0.8433], ["O", 0.4157, 0.8488, 0.7843], ["Be", 0.0879, 0.8618, 0.5985], ["O", 0.4984, 0.6696, 0.8227], ["Be", 0.0053, 0.7691, 0.8158], ["O", 0.884, 0.8098, 0.8913], ["Be", 0.163, 0.5913, 0.6976], ["O", 0.5083, 0.2359, 0.7426], ["O", 0.1327, 0.4996, 0.5777], ["Zr", 0.0327, 0.9655, 0.7648], ["O", 0.6645, 0.1177, 0.4905], ["Be", 0.1095, 0.0475, 0.9298], ["Be", 0.5385, 0.9213, 0.62], ["O", 0.4156, 0.3143, 0.6003], ["O", 0.4788, 0.3942, 0.6792], ["O", 0.1047, 0.6601, 0.7358], ["Zr", 0.5816, 0.0489, 0.9097], ["O", 0.1143, 0.1453, 0.8917], ["O", 0.3748, 0.2038, 0.6745], ["Be", 0.9688, 0.542, 0.6975], ["O", 0.7905, 0.3036, 0.5259], ["O", 0.5185, 0.8848, 0.8716], ["Zr", 0.3456, 0.8998, 0.9066], ["O", 0.0689, 0.9109, 0.6481], ["O", 0.3372, 0.7879, 0.5338], ["Be", 0.7529, 0.5652, 0.612], ["O", 0.5671, 0.4739, 0.9028], ["Be", 0.24, 0.7402, 0.6366], ["O", 0.6647, 0.6977, 0.8855], ["O", 0.2941, 0.6676, 0.779], ["O", 0.0926, 0.0948, 0.9776], ["O", 0.0597, 0.1278, 0.6246], ["Zr", 0.7507, 0.7052, 0.6801], ["O", 0.9019, 0.6521, 0.6992], ["O", 0.4959, 0.8335, 0.5865], ["O", 0.4763, 0.1051, 0.8469], ["O", 0.2425, 0.045, 0.6732], ["O", 0.8546, 0.6161, 0.9274], ["Zr", 0.1332, 0.1194, 0.5652], ["O", 0.7273, 0.525, 0.6599], ["O", 0.2283, 0.9507, 0.8576], ["Be", 0.1869, 0.8324, 0.8402], ["O", 0.6947, 0.6927, 0.6167], ["O", 0.3568, 0.5421, 0.534], ["O", 0.7107, 0.6195, 0.7486], ["O", 0.6592, 0.9381, 0.6352], ["O", 0.2078, 0.1844, 0.7453], ["Be", 0.9994, 0.2192, 0.891], ["O", 0.1618, 0.2976, 0.5628], ["Be", 0.1237, 0.0339, 0.8623], ["Be", 0.4882, 0.2597, 0.694], ["O", 0.5003, 0.653, 0.7079], ["Zr", 0.6865, 0.1014, 0.6371], ["Zr", 0.7341, 0.2164, 0.8419], ["O", 0.3988, 0.7845, 0.9477], ["O", 0.2137, 0.9551, 0.9417], ["O", 0.1613, 0.1202, 0.4986], ["O", 0.2673, 0.5585, 0.9403], ["Be", 0.5474, 0.3367, 0.7717], ["Zr", 0.6817, 0.382, 0.6886], ["Zr", 0.5143, 0.9698, 0.8142], ["Zr", 0.8085, 0.8072, 0.586], ["O", 0.0102, 0.2623, 0.7573], ["O", 0.05, 0.7256, 0.9389], ["O", 0.4224, 0.3318, 0.8772], ["O", 0.8172, 0.3248, 0.8027], ["Be", 0.298, 0.1258, 0.7145], ["O", 0.4522, 0.0199, 0.626], ["O", 0.4325, 0.361, 0.9649], ["Zr", 0.7371, 0.5209, 0.8934], ["O", 0.2487, 0.8628, 0.7248], ["Be", 0.828, 0.5741, 0.5497], ["Zr", 0.1183, 0.234, 0.8042], ["O", 0.6152, 0.2095, 0.8913], ["O", 0.017, 0.3272, 0.8506], ["Be", 0.9033, 0.0891, 0.7124], ["O", 0.819, 0.1679, 0.6001], ["Be", 0.8696, 0.3911, 0.5534], ["O", 0.0815, 0.0684, 0.8141], ["Be", 0.0356, 0.5798, 0.773], ["Be", 0.0714, 0.3845, 0.5765], ["Be", 0.2532, 0.9116, 0.6774], ["O", 0.359, 0.3163, 0.5162], ["Zr", 0.2112, 0.62, 0.8883], ["O", 0.5685, 0.3483, 0.5306], ["O", 0.6056, 0.0304, 0.7617], ["Be", 0.5044, 0.1082, 0.7456], ["O", 0.9524, 0.4787, 0.7431], ["O", 0.6299, 0.1101, 0.9717], ["Zr", 0.7992, 0.4971, 0.7828], ["O", 0.6427, 0.828, 0.8089], ["O", 0.0815, 0.7585, 0.8601], ["Zr", 0.7491, 0.9327, 0.7716], ["O", 0.8837, 0.1444, 0.8711], ["Zr", 0.4708, 0.2063, 0.5563], ["O", 0.8924, 0.5024, 0.8401], ["O", 0.0742, 0.518, 0.6716], ["O", 0.7948, 0.6948, 0.5317], ["O", 0.759, 0.9427, 0.5512], ["Be", 0.9642, 0.351, 0.7234], ["Be", 0.5079, 0.2358, 0.8569], ["Be", 0.1557, 0.4121, 0.6739], ["O", 0.2516, 0.3332, 0.8175], ["Be", 0.9842, 0.6216, 0.9185], ["O", 0.1496, 0.7327, 0.6022], ["O", 0.1672, 0.9483, 0.5695], ["Be", 0.0293, 0.479, 0.8482], ["O", 0.8845, 0.6132, 0.5962], ["Zr", 0.9362, 0.2388, 0.6418], ["Zr", 0.2909, 0.4208, 0.5739], ["O", 0.3, 0.7547, 0.857], ["O", 0.7251, 0.9462, 0.9185], ["O", 0.9575, 0.0873, 0.5336], ["O", 0.0368, 0.0793, 0.7077], ["O", 0.9685, 0.8495, 0.7223], ["O", 0.6131, 0.2291, 0.6695], ["O", 0.4458, 0.4467, 0.7816], ["Be", 0.8381, 0.335, 0.929], ["Be", 0.3716, 0.7326, 0.8129], ["O", 0.7643, 0.4226, 0.9515], ["O", 0.0265, 0.9597, 0.8974], ["O", 0.4216, 0.5847, 0.6128], ["O", 0.7443, 0.4747, 0.5704], ["O", 0.6586, 0.6624, 0.9746], ["Be", 0.6868, 0.3758, 0.5452], ["Be", 0.3463, 0.0997, 0.6413], ["Zr", 0.8618, 0.9725, 0.8706], ["Be", 0.3725, 0.3232, 0.6487], ["Zr", 0.7828, 0.1042, 0.5416], ["Be", 0.9738, 0.7197, 0.7355], ["O", 0.1092, 0.5169, 0.8079], ["O", 0.0953, 0.6513, 0.5049], ["O", 0.8325, 0.1144, 0.6744], ["O", 0.433, 0.0299, 0.9333], ["Be", 0.0953, 0.2074, 0.7206], ["O", 0.3912, 0.0417, 0.7418], ["Zr", 0.039, 0.6456, 0.5689], ["O", 0.0719, 0.3047, 0.6844], ["Be", 0.9666, 0.8599, 0.6718], ["Zr", 0.3928, 0.5506, 0.6747], ["O", 0.6756, 0.5212, 0.8296]]}, "definitions": "The barrier for holes is the channel's valence edge less the insulator's, and that for electrons is the insulator's conduction edge less the channel's. By our own rule, the glass's valence edge passes over one filled level for every 20 anions, which in oxides usually puts it 0.2 to 0.7 eV under the highest, and with nitrogen can put it further. Its conduction edge passes over up to as many empty levels that are spread over fewer than ten atoms.", "run_times": ["r²SCAN and HSE06 on the channel's crystal in our DFT code (8 atoms): 28 s on 16 vCPUs (AMD EPYC).", "melt, quench and vibrations of the glass with PET-MAD, 6 runs (120 atoms): 2,564 to 3,360 s each on 4 vCPUs (AMD EPYC).", "r²SCAN relaxation of the glass in our DFT code, 6 runs (120 atoms): 174 to 343 s each on 16 vCPUs (AMD EPYC, Intel Xeon).", "levels of the glass in our DFT code, once with HSE06 and twice with dielectric-dependent PBE0, 6 runs (120 atoms): 174 to 747 s each on 16 vCPUs (AMD EPYC, Intel Xeon).", "melt and quench of the insulator on the channel with PET-MAD, 10 runs (268 atoms): 1,334 to 3,686 s each on 16 vCPUs (AMD EPYC).", "r²SCAN relaxation of the stack in our DFT code, 10 runs (268 atoms): 171 to 715 s each on 16 vCPUs (AMD EPYC, Intel Xeon)."]}